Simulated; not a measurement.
{"formula": "ScHfMn4", "space_group": "F-43m", "property": "magnetic moments under pressure", "method": {"name": "r²SCAN, from cells of slightly less and more volume with the shape and atoms relaxed, at 0 K", "program": "dft", "known_error": "In our tests of r²SCAN on three strongly magnetic metals, the net moment's fall with pressure was within 12% of the measured one in two of them, but three times too small in YFe₂, and in 29 crystals whose d ln m/d ln V was 1 or more, another meta-GGA found no magnetic order in half, and typically differed by a factor of two in the rest."}, "notes": ["r²SCAN can give V, Cr or Mn moments that are too large, or that the real metal lacks, and may then make it far too soft. In one test, on ten metals in which a third or more of the atoms were of those elements and had at least 1 μB, three bulk moduli were 24 to 43% below the measured ones, and the rest within 18%.", "The values leave out spin–orbit coupling.", "The remaining notes are on the crystal's structure and ground state.", "r²SCAN can give a metal moments that are too large, or that the real one lacks, and can choose the wrong order.", "r²SCAN's large moments on Mn made several metals' volumes over 5% too large in our tests."], "caution": "The crystal's structure or ground state is in some doubt; see the notes after the results.", "values": {"log_moment_slope_with_log_volume": 1.36, "hydrostatic_bulk_modulus_GPa": 81.4}, "structure": {"cell": {"a": 7.271}, "sites": [["Sc", "4a", 0, 0, 0], ["Hf", "4c", 0.25, 0.25, 0.25], ["Mn", "16e", 0.6249, 0.6249, 0.6249]], "relaxed_in": "r²SCAN", "starting_structure": "a calculated one from the Alexandria database"}, "ground_state": {"method": "r²SCAN", "program": "dft", "energy_above_hull_meV_per_atom": 38, "magnetic_order": "antiferromagnetic"}, "notes_on_the_results": {"notes": ["With 2% less and more volume (steps of 0.02 in ln V), and the shape and atoms relaxed, in the same magnetic order, the pressure changes by +1.68 and −1.58 GPa, which is a bulk modulus of 81.4 GPa.", "The integral of the spin density's size, which is 2.33 μB per atom, changes by −2.80% when squeezed and by +2.64% when stretched, so d ln m/d ln V is 1.36.", "The remaining notes are on the crystal's structure and ground state.", "In its magnetic order, a distortion strains the crystal by up to 2.7%, which is averaged out in the structure that is given."]}, "run_times": {"this_property": ["r²SCAN relaxation in a fixed cell, 7 runs (6 atoms, 10×10×10 k-mesh, spin-polarised): from 18 s (1 step) to 36 s (3 steps) on 16 vCPUs (AMD EPYC), summing to 3.2 min."]}}